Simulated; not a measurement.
{"formula": "Ba6PtAs2N", "space_group": "P2_1/c", "property": "electric field gradients and quadrupole couplings", "method": {"name": "r²SCAN+rVV10", "program": "dft", "known_error": "In our tests on 74 crystals, none a known magnet or with a U, 83 quadrupole couplings lay typically 10% from the measured ones, but small ones can be far off, and in four salts with nearly degenerate d orbitals Fe's Mössbauer splittings were mostly 1.6 to 3 times too large."}, "notes": ["The gradients are for atoms at rest. Vzz is the tensor's principal value of largest size. A coupling is the size of eQVzz/h, for the isotope's tabulated quadrupole moment Q (Stone, IAEA, INDC(NDS)-0833, 2021). A site's number counts its element's sites in the structure's order.", "Spin–orbit coupling is left out, which can move the gradients at and beside Pt. In our tests it moved some heavy elements' by next to nothing, and Bi's in Bi₂Se₃ by over half.", "The gradients are those of the magnetic state, whose order, uneven filling of the orbitals or slight distortion can give a site a gradient or an asymmetry that the structure's symmetry forbids. Where it makes a site's atoms differ, the largest is given. An NQR line leaves out the hyperfine field of that order, which would split it."], "caution": "Some of these results are doubtful; see the notes after them.", "values": {"sites": {"Ba1": {"Vzz_1e21_V_per_m2": -14.2, "asymmetry": 0.25, "isotope": "137Ba", "quadrupole_coupling_size_MHz": 81.0, "highest_NQR_line_MHz": 40.9}, "Ba2": {"Vzz_1e21_V_per_m2": -14.2, "asymmetry": 0.39, "isotope": "137Ba", "quadrupole_coupling_size_MHz": 80.9, "highest_NQR_line_MHz": 41.5}, "Ba3": {"Vzz_1e21_V_per_m2": 14.1, "asymmetry": 0.61, "isotope": "137Ba", "quadrupole_coupling_size_MHz": 80.4, "highest_NQR_line_MHz": 42.6}, "Pt": {"Vzz_1e21_V_per_m2": null}, "As": {"Vzz_1e21_V_per_m2": -3.35, "asymmetry": 0.48, "Vzz_axis": "towards a neighbouring Ba", "isotope": "75As", "quadrupole_coupling_size_MHz": 25.2, "highest_NQR_line_MHz": 13.1}, "N": {"Vzz_1e21_V_per_m2": 1.01, "asymmetry": 0.88, "isotope": "14N", "quadrupole_coupling_size_MHz": 0.5, "highest_NQR_line_MHz": 0.484}}}, "structure": {"cell": {"a": 7.549, "b": 8.34, "c": 13.184, "beta": 124.51}, "sites": [["Ba", "4e", 0.1418, 0.1757, 0.4406], ["Ba", "4e", 0.2727, 0.7045, 0.4403], ["Ba", "4e", 0.3894, 0.0463, 0.267], ["Pt", "2a", 0, 0, 0], ["As", "4e", 0.2119, 0.0881, 0.75], ["N", "2d", 0.5, 0, 0.5]], "relaxed_in": "r²SCAN+rVV10", "starting_structure": "a calculated one from the Alexandria database"}, "ground_state": {"method": "r²SCAN+rVV10", "program": "dft", "energy_above_hull_meV_per_atom": 63, "magnetic_order": "ferromagnetic", "kind_of_order_is_decided_in_this_method": false}, "notes_on_the_results": {"notes": ["In 10²¹ V/m², Vzz comes out as −16.2 (asymmetry 0.19) at Pt. That isn't given as a value, since it's what is left of large parts that cancel, on which our codes have disagreed.", "By Löwdin's projections, As's p orbital along the axis of Vzz holds 1.33 electrons, and the two across it 1.33 each on average. These counts move charge from anions to cations, so they compare only between sites with like neighbours, and to about 0.03 electron. In our tests an imbalance of under 0.2 electron followed the gradient poorly.", "At Ba1, Ba2, Ba3 and N, a coarser mesh of k-points may change the gradient by up to a quarter, or by 0.04 × 10²¹ V/m² where it is small.", "Where the asymmetry is near 1, Vzz's sign and axis say little.", "The remaining notes are on the crystal's structure and ground state.", "The magnetic order is undecided, since a rougher run with opposed spins, which are slight within the atomic spheres, ended near or below parallel spins and wasn't followed up. DFT often gives a metal weak moments that the real one lacks, so this one's may not be real.", "The ground state's bands, in r²SCAN+rVV10, touch or overlap only slightly, and that functional can close a real gap."]}, "run_times": {"this_property": ["r²SCAN+rVV10 single point with electric field gradients, 2 runs (20 atoms, spin-polarised): 2.0 min (140 k-points) and 3.7 min (280 k-points) on 16 vCPUs (Intel Xeon).", "r²SCAN+rVV10 single point (20 atoms, 140 k-points, spin-polarised): 4.4 min on 16 vCPUs (Intel Xeon).", "Together these used 2.7 vCPU-hours."]}}